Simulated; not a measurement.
{"molecule": "Ir(MeCp)(cod)", "what": "How (1,5-cyclooctadiene)(methylcyclopentadienyl)iridium ionises, takes up an electron and breaks into ions, in the gas", "formula": "C14H19Ir", "ligands": {"MeCp": "methylcyclopentadienyl", "cod": "1,5-cyclooctadiene"}, "about": "Each species is calculated as one molecule in vacuum, in its lowest form found. Molecules are chosen to fill series, and some have never been made.", "series": ["The ions of Ir(cod)X, in the gas", "The ions of Ir(MeCp)L (L neutral), in the gas", "Ions by the loss of X from Ir(cod)X, in the gas", "Ions by the loss of MeCp from Ir(MeCp)L (L neutral), in the gas", "Ions by the loss of cod from Ir(cod)X, in the gas", "Ions by the loss of L from Ir(MeCp)L (L neutral), in the gas"], "method": {"program": "PySCF 2.15.1, with density fitting. Our own code converges most of its orbitals, by direct minimisation, moves the atoms, and does some of its sums in a faster order.", "structures": "Relaxed in ωB97X-D3(BJ) and def2-TZVP (def2-SVP on C and H past 12 atoms), with core potentials beyond Kr, and with diffuse s and p functions for an anion. Differences of its forces gave the harmonic vibrations. Hirshfeld's charges and spins rest on spherical, spin-restricted Hartree–Fock atoms in their ground configurations, with fractional fillings.", "search": "A neutral's shapes, conformers and spins were searched with the learned potential OrbMol-v2, and then with DFT. Each ion was relaxed in its likely spins, first in def2-SVP, from the neutral's structure, from forms that the potential proposed and, with up to 8 atoms, from stretched and bent ones. It's the lowest form that any start reached, even if its bonds changed. Other isomers weren't searched for, and may lie lower.", "energies": "Differences of single points on those structures, with all electrons and scalar relativity (X2C), in x2c-TZVPPall with diffuse s, p and d functions (on H, x2c-TZVPall with a diffuse s). Each electronic state is the lowest found in ωB97X-D3(BJ), and the other methods start from it. Open shells are unrestricted, and so is a singlet where that was found to lower it. The main method is ωB97M-V, whose VV10 term is added after convergence, and B2GP-PLYP is a double hybrid. Each species has the spin that is lowest in ωB97M-V, unless all three other functionals put another lower. PBE0, and r²SCAN more so, tend to spread a hole or an extra electron too widely, which makes such ions too stable. An anion counts only if it holds its electron, in ωB97M-V and at its own structure, since the energy of one that doesn't depends on the basis.", "shared_terms": "Every method's value includes the same spin–orbit shift, from two-component X2C with Boettger's screening, in a split-valence basis, with 30% exact and 70% non-collinear Slater exchange, whose spin part is scaled where a transition metal's spin would otherwise change. In tests that scaling itself lowered a state by up to 0.14 eV (2% of an ionisation energy), and which states had it isn't recorded. The shift can also miss much of a degenerate level's lowering, which matters most in small radicals of heavy metals. Adiabatic values and thresholds are for 0 K, with the same unscaled zero-point energies. Vertical ones have none. An affinity is positive where the anion lies below the neutral.", "neutrals_whose_search_was_refined_in_PBE0-D3(BJ)_in_dft": ["Ir(MeCp)(cod)", "Ir(cod)", "MeCp", "Ir(MeCp)", "cod"]}, "checks_against_measurements": ["On 24 measured vertical ionisation energies of transition metals' compounds (d⁰ and d¹⁰ halides and oxides, metallocenes and two carbonyls), ωB97M-V is off by a mean of 0.22 eV (2.3%), which passes the limit of 5% that was set beforehand, as do its trends. It had no case like this one, so this counts as unchecked.", "On 23 measured adiabatic ionisation energies of transition metals' compounds (small oxides, carbonyls, Cp compounds and three monofluorides), ωB97M-V is off by a mean of 0.22 eV (2.9%), which passes the limit of 5% that was set beforehand, as do its trends. It had no case like this one, so this counts as unchecked.", "On 36 measured adiabatic electron affinities of transition metals' compounds (mostly oxides and carbonyls, with only two halides), ωB97M-V is off by a mean of 0.20 eV (9.8%), which passes the limit of 12% that was set beforehand, as do its trends. It had no case like this one, so this counts as unchecked.", "On 14 measured vertical detachment energies (two thirds of them of metal halides' closed-shell anions), ωB97M-V is off by a mean of 0.13 eV (2.7%), but that is too few to judge. It gave no value for 1 more. Its mean signed error is -2.0%, and its largest is 0.22 eV. Its differences between related molecules are 17% off, and 5 of the 5 that are clearly not zero have the right sign. The other methods' mean errors are PBE0-D3(BJ) 11.1% on 14, r²SCAN-D4 15.0% on 14, B2GP-PLYP-D3(BJ) 5.4% on 14, CCSD(T) 1.2% on 14.", "On 16 measured thresholds of dissociative ionisation (of halomethanes, three hydrides and three carbonyls), ωB97M-V is off by a mean of 0.25 eV (2.1%), which passes the limit of 3% that was set beforehand, as do its trends. It had no case like this one, so this counts as unchecked.", "Vertical affinities and the other thresholds have no check of their own."], "check_of_the_search": "120 of these molecules, of up to 25 atoms, were drawn at random and calculated again from other starts, with twice the search. Of 63 main-group ones, 59 kept their ionisation energies and adiabatic affinity within 0.05 eV (about 0.5% of an ionisation energy), and in 1 a value changed by over 0.2 eV or only one search found the ion. Of 57 with a transition metal, 54 kept their ionisation energies and adiabatic affinity within 0.05 eV (about 0.5% of an ionisation energy), and in none a value changed by over 0.2 eV or only one search found the ion.", "check_in_a_second_code": "Psi4 1.11 repeated ωB97M-V's single points for 56 small molecules drawn at random, from its own first guess and with no search for the electronic state. Of 99 adiabatic ionisation energies and affinities, 88 agree within 0.02 eV (about 0.2% of an ionisation energy, or 1% of an affinity), and 9 differ by over 0.1 eV. In 8 of those Psi4's total energies are the higher, as they would be if it stopped in a higher state. The median difference is 0.3 meV. ", "doubts": ["Some of these results are doubtful; see the notes after them."], "ionisation": {"vertical_ionisation_energy": {"eV": {"ωB97M-V": 7.1, "PBE0-D3(BJ)": 6.96, "r²SCAN-D4": 6.88, "B2GP-PLYP-D3(BJ)": 7.06}, "agreement": "They agree on its sign, and span 0.22 eV (3% of ωB97M-V's).", "of_which_eV": {"spin–orbit": -0.06}}, "adiabatic_ionisation_energy": {"eV": {"ωB97M-V": 6.58, "PBE0-D3(BJ)": 6.53, "r²SCAN-D4": 6.49, "B2GP-PLYP-D3(BJ)": 6.66}, "agreement": "They agree on its sign, and span 0.17 eV (3% of ωB97M-V's).", "of_which_eV": {"zero-point": 0.02, "spin–orbit": -0.04}}, "the_ion's_relaxation_from_the_neutral's_structure_in_ωB97M-V_eV": -0.57, "the_orbital_that_is_emptied_in_ωB97M-V": {"percent_on": {"C 2p": 71, "Ir 5d": 20, "H 1s": 5}, "rms_radius_Å": 2.3, "without_that_electron_it_is_a": "doublet"}}, "attachment": {"adiabatic_electron_affinity": {"eV": {"ωB97M-V": -0.79, "PBE0-D3(BJ)": -0.72, "r²SCAN-D4": -0.53, "B2GP-PLYP-D3(BJ)": -0.72}, "agreement": "They agree on its sign, and span 0.26 eV (33% of ωB97M-V's).", "of_which_eV": {"zero-point": 0.18, "spin–orbit": 0.01}}, "anion's_vertical_detachment_energy": {"eV": {"ωB97M-V": 0.34, "PBE0-D3(BJ)": 0.3, "r²SCAN-D4": 0.33, "B2GP-PLYP-D3(BJ)": 0.28}, "agreement": "They agree on its sign, and span 0.06 eV (18% of ωB97M-V's).", "of_which_eV": {"spin–orbit": 0.01}}, "the_extra_electron's_orbital_in_the_relaxed_anion_in_ωB97M-V": {"percent_on": {"C 2p": 42, "Ir 5d": 38, "Ir 6s": 6, "beyond the free atoms' filled and partly filled shells": 6}, "rms_radius_Å": 2.2, "without_that_electron_it_is_a": "singlet"}, "notes": ["At the neutral's structure, Ir(MeCp)(cod)⁻ isn't bound in these calculations, so no vertical affinity is given.", "In ωB97M-V the anion lies above the neutral and a free electron, so it's at best metastable."]}, "breaking": {"a_threshold_is": "The least energy that an electron has to bring, for two parts at rest in their lowest forms. An ion can appear later than that, since no barrier or rate of breaking is calculated, and attachment happens only at the molecule's resonances, which aren't calculated either. A negative threshold means that the step gives out energy. To break a bond into neutrals or an ion pair, an electron usually has to excite the molecule first, which can take several eV more than the energy given. Only the breaks that are listed were calculated, and another, such as one within a ligand or the loss of H2 or HX, may need less.", "breaks": [{"parts": [{"species": "Ir(cod)", "name": "(1,5-cyclooctadiene)iridium", "spins": {"Ir(cod)": "doublet", "Ir(cod)⁺": "singlet", "Ir(cod)⁻": "triplet"}, "in_ωB97M-V_eV": {"adiabatic ionisation energy": 5.85, "adiabatic electron affinity": 0.38}}, {"species": "MeCp", "name": "methylcyclopentadienyl radical", "spins": {"MeCp": "doublet", "MeCp⁺": "triplet", "MeCp⁻": "singlet"}, "in_ωB97M-V_eV": {"adiabatic ionisation energy": 8.0, "adiabatic electron affinity": 1.6}}], "thresholds": [{"bond dissociation energy at 0 K": "Ir(MeCp)(cod) → Ir(cod) + MeCp", "eV": {"ωB97M-V": 5.06, "PBE0-D3(BJ)": 4.91, "r²SCAN-D4": 4.74, "B2GP-PLYP-D3(BJ)": 5.24}, "agreement": "They agree on its sign, and span 0.50 eV (10% of ωB97M-V's).", "of_which_eV": {"zero-point": -0.22, "spin–orbit": 0.05}}, {"dissociative ionisation": "e⁻ + Ir(MeCp)(cod) → Ir(cod)⁺ + MeCp + 2 e⁻", "eV": {"ωB97M-V": 10.9, "PBE0-D3(BJ)": 10.7, "r²SCAN-D4": 10.55, "B2GP-PLYP-D3(BJ)": 11.02}, "agreement": "They agree on its sign, and span 0.47 eV (4% of ωB97M-V's).", "of_which_eV": {"zero-point": -0.15, "spin–orbit": 0.07}, "dissociation_energy_of_Ir(MeCp)(cod)⁺_into_these_in_ωB97M-V_eV": 4.32}, {"dissociative ionisation": "e⁻ + Ir(MeCp)(cod) → Ir(cod) + MeCp⁺ + 2 e⁻", "eV": {"ωB97M-V": 13.06, "PBE0-D3(BJ)": 12.81, "r²SCAN-D4": 12.58, "B2GP-PLYP-D3(BJ)": 13.12}, "agreement": "They agree on its sign, and span 0.54 eV (4% of ωB97M-V's).", "of_which_eV": {"zero-point": -0.19, "spin–orbit": 0.05}, "dissociation_energy_of_Ir(MeCp)(cod)⁺_into_these_in_ωB97M-V_eV": 6.48}, {"dissociative attachment": "e⁻ + Ir(MeCp)(cod) → Ir(cod)⁻ + MeCp", "eV": {"ωB97M-V": 4.67, "PBE0-D3(BJ)": 4.49, "r²SCAN-D4": 4.18, "B2GP-PLYP-D3(BJ)": 4.8}, "agreement": "They agree on its sign, and span 0.62 eV (13% of ωB97M-V's).", "of_which_eV": {"zero-point": -0.26, "spin–orbit": 0.03}, "dissociation_energy_of_Ir(MeCp)(cod)⁻_into_these_in_ωB97M-V_eV": 3.89}, {"dissociative attachment": "e⁻ + Ir(MeCp)(cod) → Ir(cod) + MeCp⁻", "eV": {"ωB97M-V": 3.45, "PBE0-D3(BJ)": 3.36, "r²SCAN-D4": 3.24, "B2GP-PLYP-D3(BJ)": 3.58}, "agreement": "They agree on its sign, and span 0.34 eV (10% of ωB97M-V's).", "of_which_eV": {"zero-point": -0.23, "spin–orbit": 0.05}, "dissociation_energy_of_Ir(MeCp)(cod)⁻_into_these_in_ωB97M-V_eV": 2.67}, {"ion pair": "e⁻ + Ir(MeCp)(cod) → Ir(cod)⁺ + MeCp⁻ + e⁻", "eV": {"ωB97M-V": 9.3, "PBE0-D3(BJ)": 9.16, "r²SCAN-D4": 9.05, "B2GP-PLYP-D3(BJ)": 9.36}, "agreement": "They agree on its sign, and span 0.31 eV (3% of ωB97M-V's).", "of_which_eV": {"zero-point": -0.17, "spin–orbit": 0.07}}]}, {"parts": [{"species": "Ir(MeCp)", "name": "(methylcyclopentadienyl)iridium", "spins": {"Ir(MeCp)": "triplet", "Ir(MeCp)⁺": "doublet", "Ir(MeCp)⁻": "quartet"}, "in_ωB97M-V_eV": {"adiabatic ionisation energy": 6.18, "adiabatic electron affinity": 1.07}}, {"species": "cod", "name": "1,5-cyclooctadiene", "spins": {"cod": "singlet", "cod⁺": "doublet"}, "in_ωB97M-V_eV": {"adiabatic ionisation energy": 8.54}, "notes": ["No form of cod⁻ was found that holds its electron and lies less than 1 eV above cod, in ωB97X-D3(BJ) and without zero-point energy."]}], "thresholds": [{"bond dissociation energy at 0 K": "Ir(MeCp)(cod) → Ir(MeCp) + cod", "eV": {"ωB97M-V": 5.22, "PBE0-D3(BJ)": 5.37, "r²SCAN-D4": 5.29, "B2GP-PLYP-D3(BJ)": 5.71}, "agreement": "They agree on its sign, and span 0.49 eV (9% of ωB97M-V's).", "of_which_eV": {"zero-point": -0.14, "spin–orbit": -0.03}}, {"dissociative ionisation": "e⁻ + Ir(MeCp)(cod) → Ir(MeCp)⁺ + cod + 2 e⁻", "eV": {"ωB97M-V": 11.4, "PBE0-D3(BJ)": 11.58, "r²SCAN-D4": 11.66, "B2GP-PLYP-D3(BJ)": 11.84}, "agreement": "They agree on its sign, and span 0.44 eV (4% of ωB97M-V's).", "of_which_eV": {"zero-point": -0.12, "spin–orbit": -0.01}, "dissociation_energy_of_Ir(MeCp)(cod)⁺_into_these_in_ωB97M-V_eV": 4.82}, {"dissociative ionisation": "e⁻ + Ir(MeCp)(cod) → Ir(MeCp) + cod⁺ + 2 e⁻", "eV": {"ωB97M-V": 13.75, "PBE0-D3(BJ)": 13.7, "r²SCAN-D4": 13.53, "B2GP-PLYP-D3(BJ)": 14.23}, "agreement": "They agree on its sign, and span 0.70 eV (5% of ωB97M-V's).", "of_which_eV": {"zero-point": -0.2, "spin–orbit": -0.03}, "dissociation_energy_of_Ir(MeCp)(cod)⁺_into_these_in_ωB97M-V_eV": 7.17}, {"dissociative attachment": "e⁻ + Ir(MeCp)(cod) → Ir(MeCp)⁻ + cod", "eV": {"ωB97M-V": 4.14, "PBE0-D3(BJ)": 4.29, "r²SCAN-D4": 4.12, "B2GP-PLYP-D3(BJ)": 4.6}, "agreement": "They agree on its sign, and span 0.48 eV (12% of ωB97M-V's).", "of_which_eV": {"zero-point": -0.16, "spin–orbit": 0.04}, "dissociation_energy_of_Ir(MeCp)(cod)⁻_into_these_in_ωB97M-V_eV": 3.36}, {"ion pair": "e⁻ + Ir(MeCp)(cod) → Ir(MeCp)⁻ + cod⁺ + e⁻", "eV": {"ωB97M-V": 12.68, "PBE0-D3(BJ)": 12.63, "r²SCAN-D4": 12.36, "B2GP-PLYP-D3(BJ)": 13.12}, "agreement": "They agree on its sign, and span 0.76 eV (6% of ωB97M-V's).", "of_which_eV": {"zero-point": -0.23, "spin–orbit": 0.04}}]}], "notes": ["In ωB97M-V the lowest dissociative ionisation here is e⁻ + Ir(MeCp)(cod) → Ir(cod)⁺ + MeCp + 2 e⁻, at 10.90 eV. It's the lowest in the other methods too.", "In ωB97M-V the lowest dissociative attachment here is e⁻ + Ir(MeCp)(cod) → Ir(cod) + MeCp⁻, at 3.45 eV. It's the lowest in the other methods too."]}, "structures": [{"species": "Ir(MeCp)(cod)", "spin": "singlet", "in_ωB97X-D3(BJ)": {"parts": [{"part": "Ir", "count": 1, "Hirshfeld_charge_e": 0.19}, {"part": "MeCp", "count": 1, "distances_Å": {"Ir–C": [2.19, 2.247, 2.257, 2.261, 2.278]}, "Hirshfeld_charge_e": 0.01}, {"part": "cod", "count": 1, "distances_Å": {"Ir–C": [2.091, 2.095, 2.098, 2.106]}, "Hirshfeld_charge_e": -0.2}], "angles_degrees": {"MeCp–Ir–cod": [180]}, "zero_point_energy_eV": 8.119, "atoms_Å": "Ir 0.000 0.000 0.000; C -1.870 0.034 -1.271; C -1.514 -1.342 -1.047; C -1.208 -2.352 -2.114; C -1.570 -1.581 0.357; C -1.918 -0.342 1.001; C -2.151 0.648 -0.018; H -1.927 0.514 -2.248; H -0.728 -1.876 -2.981; H -2.133 -2.837 -2.465; H -0.533 -3.133 -1.735; H -1.375 -2.532 0.850; H -2.063 -0.202 2.072; H -2.475 1.675 0.141; C 1.745 2.367 0.772; C 2.313 1.955 -0.594; C 1.431 0.896 -1.259; C 1.690 -0.515 -1.125; C 2.823 -1.090 -0.288; C 2.815 -0.525 1.139; C 1.404 -0.102 1.556; C 0.927 1.249 1.397; H 2.545 2.704 1.459; H 1.070 3.227 0.635; H 2.385 2.836 -1.251; H 3.342 1.574 -0.497; H 0.983 1.212 -2.208; H 1.426 -1.137 -1.990; H 3.800 -0.932 -0.782; H 2.672 -2.181 -0.243; H 3.502 0.332 1.231; H 3.193 -1.282 1.845; H 1.001 -0.653 2.414; H 0.216 1.599 2.157"}}, {"species": "Ir(MeCp)(cod)⁺", "spin": "doublet", "⟨S²⟩_in_ωB97M-V": 0.75, "starts_relaxed": {"by the learned potential": 30, "by DFT": 3}, "in_ωB97X-D3(BJ)": {"parts": [{"part": "Ir", "count": 1, "Hirshfeld_charge_e": 0.28, "Hirshfeld_spin": 0.5}, {"part": "MeCp", "count": 1, "distances_Å": {"Ir–C": [2.188, 2.204, 2.223, 2.225, 2.26]}, "Hirshfeld_charge_e": 0.37, "Hirshfeld_spin": 0.26}, {"part": "cod", "count": 1, "distances_Å": {"Ir–C": [2.169, 2.18, 2.188, 2.196]}, "Hirshfeld_charge_e": 0.35, "Hirshfeld_spin": 0.25}], "angles_degrees": {"MeCp–Ir–cod": [163]}, "zero_point_energy_eV": 8.139, "atoms_Å": "Ir 0.000 0.000 0.000; C 1.390 -0.693 -1.593; C 1.460 -1.642 -0.529; C 1.186 -3.110 -0.625; C 1.891 -0.930 0.646; C 2.164 0.429 0.280; C 1.800 0.595 -1.094; H 1.082 -0.915 -2.615; H 0.405 -3.324 -1.367; H 2.105 -3.630 -0.939; H 0.885 -3.527 0.347; H 2.061 -1.376 1.626; H 2.521 1.213 0.948; H 1.894 1.510 -1.677; C -2.793 -1.319 -0.406; C -2.472 -0.546 -1.695; C -1.496 0.591 -1.484; C -1.528 1.500 -0.411; C -2.609 1.530 0.660; C -2.222 0.721 1.912; C -1.373 -0.496 1.604; C -1.605 -1.396 0.546; H -3.100 -2.342 -0.665; H -3.649 -0.874 0.121; H -3.395 -0.155 -2.160; H -2.027 -1.233 -2.432; H -0.954 0.908 -2.381; H -0.973 2.435 -0.556; H -2.781 2.577 0.949; H -3.558 1.176 0.234; H -1.648 1.362 2.598; H -3.124 0.409 2.467; H -0.777 -0.870 2.446; H -1.141 -2.382 0.639"}}, {"species": "Ir(MeCp)(cod)⁻", "spin": "doublet", "⟨S²⟩_in_ωB97M-V": 0.76, "starts_relaxed": {"by the learned potential": 26, "by DFT": 3}, "in_ωB97X-D3(BJ)": {"parts": [{"part": "Ir", "count": 1, "Hirshfeld_charge_e": 0.18, "Hirshfeld_spin": 0.57}, {"part": "MeCp", "count": 1, "distances_Å": {"Ir–C": [2.141, 2.349, 2.371, 2.844, 2.848]}, "Hirshfeld_charge_e": -0.54, "Hirshfeld_spin": 0.27}, {"part": "cod", "count": 1, "distances_Å": {"Ir–C": [2.094, 2.099, 2.123, 2.127]}, "Hirshfeld_charge_e": -0.64, "Hirshfeld_spin": 0.17}], "angles_degrees": {"MeCp–Ir–cod": [176]}, "zero_point_energy_eV": 7.936, "atoms_Å": "Ir 0.000 0.000 0.000; C -1.542 1.739 0.339; C -1.827 1.905 -1.069; C -3.146 1.598 -1.720; C -0.626 2.178 -1.719; C 0.443 2.205 -0.750; C -0.151 2.061 0.558; H -2.301 1.653 1.121; H -3.360 0.514 -1.686; H -3.984 2.112 -1.215; H -3.148 1.907 -2.778; H -0.494 2.239 -2.803; H 1.467 2.525 -0.948; H 0.312 2.323 1.513; C 1.838 -2.424 -0.425; C 2.576 -1.510 0.575; C 1.645 -0.507 1.242; C 0.415 -0.880 1.892; C -0.042 -2.338 1.997; C -0.966 -2.745 0.828; C -0.720 -1.919 -0.429; C 0.596 -1.741 -1.010; H 1.555 -3.376 0.058; H 2.526 -2.705 -1.241; H 3.336 -0.928 0.026; H 3.131 -2.118 1.322; H 2.167 0.374 1.646; H 0.089 -0.241 2.724; H -0.573 -2.489 2.953; H 0.837 -3.005 2.043; H -0.882 -3.835 0.629; H -2.013 -2.567 1.129; H -1.567 -1.940 -1.132; H 0.626 -1.626 -2.103"}}], "notes_on_the_results": {"doubts": ["The methods disagree on the spin of MeCp⁺: the singlet is lower in ωB97M-V, by up to 0.04 eV. The relaxed MeCp⁺ is taken as the triplet in every method."]}, "run_times": ["ωB97X-D3(BJ) relaxations of a neutral species, with its vibrations, and its single points in four functionals and with spin–orbit coupling, and its ions at that structure, its Hartree–Fock orbitals and its dipole in small fields, in PySCF (34 atoms): 2,509 s on 32 vCPUs (AMD EPYC).", "search over the ions' shapes, conformers and spins, with the learned potential OrbMol-v2, 5 runs (13 to 34 atoms): 44 to 383 s each on 4 vCPUs (AMD EPYC, Intel Xeon).", "ωB97X-D3(BJ) relaxations of a cation, with its vibrations, and its single points in four functionals and with spin–orbit coupling, in PySCF (34 atoms): 3,524 s on 32 vCPUs (AMD EPYC).", "ωB97X-D3(BJ) relaxations of an anion, with its vibrations, and its single points in four functionals and with spin–orbit coupling, in PySCF (34 atoms): 6,085 s on 32 vCPUs (AMD EPYC).", "ωB97X-D3(BJ) relaxations of a neutral species, with its vibrations, and its single points in four functionals and with spin–orbit coupling, and its ions at that structure, its Hartree–Fock orbitals and its dipole in small fields, in PySCF (21 atoms): 1,624 s on 16 vCPUs (AMD EPYC).", "ωB97X-D3(BJ) relaxations of a cation, with its vibrations, and its single points in four functionals and with spin–orbit coupling, in PySCF (21 atoms): 530 s on 16 vCPUs (AMD EPYC).", "ωB97X-D3(BJ) relaxations of an anion, with its vibrations, and its single points in four functionals and with spin–orbit coupling, in PySCF (21 atoms): 1,648 s on 16 vCPUs (AMD EPYC).", "ωB97X-D3(BJ) relaxations of a neutral species, with its vibrations, and its single points in four functionals and with spin–orbit coupling, and its ions at that structure, its Hartree–Fock orbitals and its dipole in small fields, in PySCF (13 atoms): 669 s on 4 vCPUs (AMD EPYC).", "ωB97X-D3(BJ) relaxations of a cation, with its vibrations, and its single points in four functionals and with spin–orbit coupling, in PySCF (13 atoms): 481 s on 4 vCPUs (AMD EPYC).", "ωB97X-D3(BJ) relaxations of an anion, with its vibrations, and its single points in four functionals and with spin–orbit coupling, in PySCF (13 atoms): 534 s on 4 vCPUs (AMD EPYC).", "ωB97X-D3(BJ) relaxations of a neutral species, with its vibrations, and its single points in four functionals and with spin–orbit coupling, and its ions at that structure, its Hartree–Fock orbitals and its dipole in small fields, in PySCF, 2 runs (14 to 20 atoms): 596 to 1,751 s each on 8 vCPUs (AMD EPYC).", "ωB97X-D3(BJ) relaxations of a cation, with its vibrations, and its single points in four functionals and with spin–orbit coupling, in PySCF, 2 runs (14 to 20 atoms): 809 to 1,053 s each on 8 vCPUs (AMD EPYC).", "ωB97X-D3(BJ) relaxations of an anion, with its vibrations, and its single points in four functionals and with spin–orbit coupling, in PySCF (14 atoms): 2,022 s on 8 vCPUs (AMD EPYC).", "ωB97X-D3(BJ) relaxations of an anion, in PySCF (20 atoms): 167 s on 8 vCPUs (AMD EPYC)."]}